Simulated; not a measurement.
{"formula": "LaFeZr2N4", "space_group": "Cmcm", "property": "magnetic moments under pressure", "method": {"name": "r²SCAN, from cells of slightly less and more volume with the shape and atoms relaxed, at 0 K", "program": "dft", "known_error": "In our tests of r²SCAN on three strongly magnetic metals, the net moment's fall with pressure was within 12% of the measured one in two of them, but three times too small in YFe₂, and in 29 crystals whose d ln m/d ln V was 1 or more, another meta-GGA found no magnetic order in half, and typically differed by a factor of two in the rest."}, "notes": ["The remaining notes are on the crystal's structure and ground state.", "r²SCAN can give a metal moments that are too large, or that the real one lacks, and can choose the wrong order.", "r²SCAN puts the magnetic metals Cr, Fe and Co too low in energy beside many of their compounds, so this crystal's energy above the hull may be too high."], "caution": "The crystal's structure or ground state is in some doubt; see the notes after the results.", "values": {"log_moment_slope_with_log_volume": 0.89, "hydrostatic_bulk_modulus_GPa": 196}, "structure": {"cell": {"a": 3.31, "b": 11.16, "c": 11.175}, "sites": [["La", "4c", 0, 0.1023, 0.25], ["Fe", "4c", 0, 0.8397, 0.25], ["Zr", "8f", 0, 0.367, 0.0499], ["N", "4a", 0, 0, 0], ["N", "4c", 0, 0.4342, 0.25], ["N", "8f", 0, 0.2651, 0.6117]], "relaxed_in": "r²SCAN", "starting_structure": "a calculated one from the Alexandria database"}, "ground_state": {"method": "r²SCAN", "program": "dft", "energy_above_hull_meV_per_atom": 52, "magnetic_order": "antiferromagnetic"}, "notes_on_the_results": {"notes": ["With 2% less and more volume (steps of 0.02 in ln V), and the shape and atoms relaxed, in the same magnetic order, the pressure changes by +4.10 and −3.74 GPa, which is a bulk modulus of 196 GPa. Each 1% of volume changes a by 0.36%, b by 0.26% and c by 0.38%.", "The integral of the spin density's size, which is 0.38 μB per atom, changes by −1.88% when squeezed and by +1.70% when stretched, so d ln m/d ln V is 0.89.", "The remaining notes are on the crystal's structure and ground state.", "A non-collinear magnetic order, of which none was calculated, is likely to be lower.", "In its magnetic order, a distortion strains the crystal by up to 0.2% and shifts atoms by up to 0.02 Å, which is averaged out in the structure that is given."]}, "run_times": {"this_property": ["r²SCAN relaxation in a fixed cell, 9 runs (32 atoms, 240 k-points, spin-polarised): from 2.8 min (5 steps) to 6.5 min (8 steps) on 16 vCPUs, summing to 33 min."]}}